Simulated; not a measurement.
{"formula": "C15H15NO5", "space_group": "P-1", "property": "relaxed structure and formation energy", "method": {"name": "r²SCAN+rVV10", "program": "dft", "known_error": "On molecular and organic crystals with hydrogen in our tests, none with a Hubbard U, it put 14 formation energies 0.1 eV per atom below their measured enthalpies, and made volumes 5% too small, on average. Its competing phases and elements may have used any of our builds. Put on one zero, their energies agreed within 0.13 meV per atom in nine of ten, but about one magnetic run in fifty ended in another state."}, "notes": ["The hull is built from a list of measured and predicted phases of these elements, in the same method. Most of those were relaxed by a learned potential and then loosely by DFT, which in a few left the potential's cell as it was.", "The formation energy leaves out zero-point energy, which matters with so much hydrogen.", "The cohesive energy is relative to free atoms, and not to free molecules.", "An organic compound can lie far above the hull and still keep, since its bonds change only over high barriers.", "The groups are judged by their atoms' distances, and leave out bonds to metals.", "A label such as C1 counts that element's sites, in the structure's order.", "The formation energy is relative to graphite, H₂ molecules, O₂ molecules and N₂ molecules.", "Our list of phases has no other structure of this formula, so none was compared.", "In a crystal of molecules, the gap in r²SCAN+rVV10 was typically 35 to 45% narrower than by G₀W₀ in our tests."], "structure": {"cell": {"a": 7.185, "b": 8.877, "c": 11.063, "alpha": 67.62, "beta": 81.13, "gamma": 86.84}, "sites": [["C", "2i", 0.1097, 0.097, 0.0936], ["C", "2i", 0.1116, 0.1597, 0.558], ["C", "2i", 0.1585, 0.5029, 0.8188], ["C", "2i", 0.2266, 0.0652, 0.2019], ["C", "2i", 0.2981, 0.5987, 0.4221], ["C", "2i", 0.2832, 0.6892, 0.6083], ["C", "2i", 0.3218, 0.5077, 0.2355], ["C", "2i", 0.3217, 0.6329, 0.2829], ["C", "2i", 0.3325, 0.5428, 0.1016], ["C", "2i", 0.3311, 0.7967, 0.1931], ["C", "2i", 0.3271, 0.7148, 0.4677], ["C", "2i", 0.3469, 0.7042, 0.013], ["C", "2i", 0.3471, 0.8306, 0.0582], ["C", "2i", 0.3838, 0.1203, 0.6582], ["C", "2i", 0.4013, 0.8781, 0.369], ["H", "2i", 0.0446, -0.0132, 0.0983], ["H", "2i", 0, 0.182, 0.105], ["H", "2i", 0.0481, 0.2317, 0.6144], ["H", "2i", 0.0788, 0.2093, 0.4575], ["H", "2i", 0.0654, 0.0332, 0.6078], ["H", "2i", 0.0696, 0.5993, 0.8344], ["H", "2i", 0.0802, 0.3892, 0.8563], ["H", "2i", 0.1952, 0.1522, -0.0031], ["H", "2i", 0.2502, 0.4785, 0.4899], ["H", "2i", 0.2846, 0.489, 0.8657], ["H", "2i", 0.3136, 0.3821, 0.3043], ["H", "2i", 0.3304, 0.4434, 0.068], ["H", "2i", 0.3589, 0.7344, 0.9072], ["H", "2i", 0.3592, 0.954, -0.0136], ["H", "2i", 0.3609, 0.9744, 0.4067], ["O", "2i", 0.2319, 0.1633, 0.2547], ["O", "2i", 0.2116, 0.5393, 0.6804], ["O", "2i", 0.291, 0.0841, 0.766], ["O", "2i", 0.3025, 0.7907, 0.6544], ["O", "2i", 0.3136, 0.1663, 0.5448], ["N", "2i", 0.3223, 0.9187, 0.2465]], "relaxed_in": "r²SCAN+rVV10", "before_relaxation": {"source": "a measured one from the Crystallography Open Database", "space_group": "P-1", "cell": {"a": 7.366, "b": 8.884, "c": 11.242, "alpha": 68.64, "beta": 81.33, "gamma": 85.05}, "sites": [["C", "2i", 0.1, 0.103, 0.1012], ["C", "2i", 0.123, 0.1702, 0.5645], ["C", "2i", 0.1883, 0.4998, 0.8022], ["C", "2i", 0.218, 0.0677, 0.2068], ["C", "2i", 0.2933, 0.6049, 0.4118], ["C", "2i", 0.2929, 0.6885, 0.5978], ["C", "2i", 0.3087, 0.5182, 0.2242], ["C", "2i", 0.3119, 0.638, 0.2739], ["C", "2i", 0.3219, 0.5528, 0.0934], ["C", "2i", 0.3245, 0.8008, 0.1897], ["C", "2i", 0.3282, 0.7152, 0.4581], ["C", "2i", 0.3411, 0.7118, 0.0104], ["C", "2i", 0.3441, 0.8348, 0.0573], ["C", "2i", 0.3934, 0.1259, 0.6621], ["C", "2i", 0.3981, 0.8772, 0.3651], ["H", "2i", 0.0088, 0.0224, 0.1265], ["H", "2i", 0.0406, 0.2077, 0.0854], ["H", "2i", 0.0693, 0.2401, 0.6093], ["H", "2i", 0.0835, 0.2064, 0.4806], ["H", "2i", 0.0846, 0.0617, 0.6122], ["H", "2i", 0.0889, 0.571, 0.8167], ["H", "2i", 0.1506, 0.3899, 0.8417], ["H", "2i", 0.1753, 0.1015, 0.024], ["H", "2i", 0.2559, 0.5037, 0.4688], ["H", "2i", 0.2923, 0.5133, 0.839], ["H", "2i", 0.2973, 0.4114, 0.28], ["H", "2i", 0.318, 0.4705, 0.0612], ["H", "2i", 0.3521, 0.7358, 0.9219], ["H", "2i", 0.3594, 0.9408, 0.0005], ["H", "2i", 0.3588, 0.9592, 0.4038], ["O", "2i", 0.2232, 0.1625, 0.2605], ["O", "2i", 0.2378, 0.5377, 0.6656], ["O", "2i", 0.3054, 0.0904, 0.7664], ["O", "2i", 0.3073, 0.7884, 0.6448], ["O", "2i", 0.3211, 0.1739, 0.5511], ["N", "2i", 0.3174, 0.9209, 0.2453]]}}, "values": {"formation_energy_eV_per_atom": -0.294, "energy_above_hull_meV_per_atom": 211, "cohesive_energy_eV_per_atom": 5.01, "band_gap_eV": 2.65, "gap_is_direct": false, "least_direct_gap_eV": 2.7, "density_g_per_cm3": 1.49, "volume_Å3_per_atom": 8.95, "magnetic_order": "none", "covalent_groups_of_non_metals_per_formula_unit": {"C15H15NO5": 1}, "dimensions_of_bonding": 0, "is_polar": false, "nearest_neighbours_Å": {"C–H": 1.08, "C–O": 1.21, "C–C": 1.35, "C–N": 1.39}, "neighbours": {"C1": "3 H at 1.09 Å and 1 C at 1.50 Å", "C2 and C3": "3 H at 1.09 Å and 1 O at 1.43 to 1.44 Å", "C4": "1 O at 1.22 Å, 1 N at 1.39 Å and 1 C at 1.50 Å", "C5, C7, C9, C12 and C13": "1 H at 1.08 to 1.09 Å and 2 C at 1.35 to 1.44 Å (C–C–C 120 to 121°)", "C6 and C14": "2 O at 1.21 to 1.35 Å and 1 C at 1.47 to 1.53 Å", "C8": "3 C (1 at 1.40, 1 at 1.41 and 1 at 1.44 Å)", "C10": "2 C at 1.39 and 1.41 Å and 1 N at 1.41 Å", "C11": "3 C (1 at 1.35, 1 at 1.47 and 1 at 1.51 Å)", "C15": "1 H at 1.09 Å, 1 N at 1.46 Å and 2 C at 1.51 and 1.53 Å", "H1, H2, H3, H4, H5, H6, H7, H8, H9, H10, H11, H12, H13, H14 and H15": "1 C at 1.08 to 1.09 Å", "O1, O3 and O4": "1 C at 1.21 to 1.22 Å", "O2 and O5": "2 C at 1.33 to 1.44 Å (115 to 116° apart)", "N": "3 C (1 at 1.39, 1 at 1.41 and 1 at 1.46 Å)"}, "lowest_mixture_of_other_formulas": [{"formula": "C", "share_of_atoms": 0.403}, {"formula": "H2O", "space_group": "R-3", "share_of_atoms": 0.333, "formation_energy_eV_per_atom": -1.067, "structure_is_from": "the Materials Project"}, {"formula": "NH3·H2O", "space_group": "Pbca", "share_of_atoms": 0.194, "formation_energy_eV_per_atom": -0.675}, {"formula": "CH4", "space_group": "I-43m", "share_of_atoms": 0.069, "formation_energy_eV_per_atom": -0.258, "structure_is_from": "the Materials Project"}], "energy_above_that_mixture_meV_per_atom": 211}, "measured": ["Measured at 120 K: a = 7.366 Å, b = 8.884 Å, c = 11.242 Å, α = 68.64°, β = 81.33° and γ = 85.05° (Ramazani et al., Zeitschrift für Kristallographie - New Crystal Structures, 2004; COD 8100058). The relaxed volume is 4.8% smaller. In the measured cell, the relaxed fractional coordinates put every atom but H within 0.28 Å of its measured place, and every H within 0.56 Å. A measured place of H is often rough, above all where it was found with X-rays, which hardly see H and put it too near the atom that it is bonded to."], "notes_on_the_results": {"notes": ["DFT reaches this structure both by itself and after a learned potential has taken the relaxation's first steps. No distortion of lower symmetry was looked for, except any that an order of spins or orbitals brings, so the crystal may be unstable against one.", "The strongest bonds, judged by their lengths, form separate C₁₅H₁₅O₅N groups, and the shortest contact between those is H–H at 2.19 Å. Between atoms other than H it is C–O at 3.03 Å.", "No moments survive from a start with parallel spins.", "The band gap is indirect, from Γ to the zone-boundary point k = (0.5, −0.5, 0). The least direct gap lies at Γ. Here k is in the reciprocal axes of the conventional cell."]}, "run_times": {"relaxation_and_ground_state": ["The learned potential PET-MAD, first guess at the structure, which DFT may not use (72 atoms): 29 s on 4 vCPUs (Intel Xeon).", "r²SCAN+rVV10 single point, 2 runs (72 atoms, 18 k-points, spin-polarised): 18 to 30 s each on 16 vCPUs (Intel Xeon).", "r²SCAN+rVV10 relaxation, 3 runs (72 atoms): from 40 s (12 k-points, 15 steps) to 75 s (18 k-points, 15 steps) on 16 vCPUs (Intel Xeon), summing to 2.9 min.", "r²SCAN+rVV10 single point with band energies, 2 runs (72 atoms, 18 k-points): 24 s (bands at 77 k-points) and 25 s (bands at 30 k-points) on 16 vCPUs.", "Together these used 74 vCPU-minutes."]}}